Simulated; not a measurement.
{"formula": "Sr2NiPuO6", "space_group": "P2_1/c", "property": "electric field gradients and quadrupole couplings", "method": {"name": "r²SCAN+U (U = 2.4 eV on Ni and 1 eV on Pu)", "program": "our DFT code", "known_error": "In our tests on 74 crystals, none a known magnet or with a U, 83 quadrupole couplings lay typically 10% from the measured ones, but small ones can be far off, and in four salts with nearly degenerate d orbitals Fe's Mössbauer splittings were mostly 1.6 to 3 times too large."}, "notes": ["The gradients are for atoms at rest. Vzz is the tensor's principal value of largest size. A coupling is the size of eQVzz/h, for the isotope's tabulated quadrupole moment Q (Stone, IAEA, INDC(NDS)-0833, 2021). A site's number counts its element's sites in the structure's order.", "Spin–orbit coupling is left out, which can move the gradients at and beside Pu. In our tests it moved some heavy elements' by next to nothing, and Bi's in Bi₂Se₃ by over half.", "The gradient at Ni is less sure than the known error says. In our repeats of gradients over 0.3 × 10²¹ V/m² that passed our other checks, our DFT code's and VASP's sizes differed by over a quarter at 17 of 48 sites of Ni and 12 of 44 of Ir, against 4% of all others.", "The gradients are those of the magnetic state, whose order, uneven filling of the orbitals or slight distortion can give a site a gradient or an asymmetry that the structure's symmetry forbids. Where it makes a site's atoms differ, the largest is given. An NQR line leaves out the hyperfine field of that order, which would split it.", "The remaining notes are on the crystal's structure and ground state.", "In our tests on oxides, the gap in r²SCAN with a U missed measured ones by 0.5 eV on average, and was about as often too wide as too narrow.", "r²SCAN+U can choose the wrong magnetic order, or give one to a crystal that really has none."], "caution": "Some of these results are doubtful; see the notes after them.", "values": {"sites": {"Sr": {"Vzz_1e21_V_per_m2": -4.03, "asymmetry": 0.67, "isotope": "87Sr", "quadrupole_coupling_size_MHz": 29.7, "highest_NQR_line_MHz": 4.76}, "Ni": {"Vzz_1e21_V_per_m2": 0.24, "asymmetry": 0.37, "isotope": "61Ni", "quadrupole_coupling_size_MHz": 0.941, "highest_NQR_line_MHz": 0.481}, "Pu": {"Vzz_1e21_V_per_m2": null}, "O1": {"Vzz_1e21_V_per_m2": 5.3, "asymmetry": 0.45, "Vzz_axis": "towards a neighbouring Pu", "isotope": "17O", "quadrupole_coupling_size_MHz": 3.28, "highest_NQR_line_MHz": 0.948}, "O2": {"Vzz_1e21_V_per_m2": 5.2, "asymmetry": 0.26, "Vzz_axis": "towards a neighbouring Pu", "isotope": "17O", "quadrupole_coupling_size_MHz": 3.22, "highest_NQR_line_MHz": 0.953}, "O3": {"Vzz_1e21_V_per_m2": 5.52, "asymmetry": 0.22, "Vzz_axis": "towards a neighbouring Ni", "isotope": "17O", "quadrupole_coupling_size_MHz": 3.42, "highest_NQR_line_MHz": 1.01}}}, "structure": {"cell": {"a": 5.752, "b": 5.721, "c": 9.951, "beta": 125.53}, "sites": [["Sr", "4e", 0.2446, 0.0268, 0.7486], ["Ni", "2a", 0, 0, 0], ["Pu", "2d", 0.5, 0, 0.5], ["O", "4e", 0.1848, 0.2181, 0.4677], ["O", "4e", 0.2466, 0.7182, 0.4664], ["O", "4e", 0.3145, 0.0116, 0.2497]], "relaxed_in": "r²SCAN+U (U = 2.4 eV on Ni and 1 eV on Pu)", "starting_structure": "a calculated one from the Alexandria database"}, "ground_state": {"method": "r²SCAN+U", "program": "our DFT code", "energy_above_hull_meV_per_atom": 11, "magnetic_order": "ferromagnetic"}, "notes_on_the_results": {"notes": ["In 10²¹ V/m², Vzz comes out as +5.98 (asymmetry 0.90) at Pu. That isn't given as a value, since the f shell may be partly filled, and this calculation can't be relied on for which of its orbitals are filled.", "By Löwdin's projections, O1's p orbital along the axis of Vzz holds 1.53 electrons, and the two across it 1.66 each on average; O2's p orbital along the axis of Vzz holds 1.53 electrons, and the two across it 1.66 each on average; O3's p orbital along the axis of Vzz holds 1.53 electrons, and the two across it 1.66 each on average. These counts move charge from anions to cations, so they compare only between sites with like neighbours, and to about 0.03 electron. In our tests an imbalance of under 0.2 electron followed the gradient poorly.", "Where the asymmetry is near 1, Vzz's sign and axis say little.", "The remaining notes are on the crystal's structure and ground state.", "The ground state's moments on plutonium are the spins alone, without the orbital moments that spin–orbit coupling brings. The real moments on plutonium, and their order, may be quite different, or they may vanish.", "The electrons with a U may settle in several states, and this is the lowest that a search found in this cell."]}, "run_times": {"this_property": ["Our DFT code, r²SCAN+U single point with electric field gradients (20 atoms, 160 k-points, spin-polarised): 72 s on 16 vCPUs (Intel Xeon).", "Our DFT code, r²SCAN+U single point (20 atoms, 160 k-points, spin-polarised): 99 s on 16 vCPUs (Intel Xeon).", "Together these used 46 vCPU-minutes."]}}